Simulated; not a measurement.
{"formula": "URuAl", "space_group": "P-62m", "property": "optical response and colour of a metal", "method": {"name": "r²SCAN", "program": "dft", "known_error": "In our tests on 21 metals, its reflectance near 633 nm missed the measured one by 4 percentage points in the median, but by 19 to 28 in copper, TiN and AuAl₂, and in an earlier test by 38 in VN."}, "notes": ["The spectrum is that of independent particles, without local fields or spin–orbit coupling. The free electrons' damping isn't calculated, but taken as 0.1 eV. The transitions between bands are smeared by 0.1 eV, and their lifetimes, which would smooth peaks and dips, are left out.", "A reflectance is a flat surface's at normal incidence, and the colour is that of its mirror reflection in daylight. They and ε are means over polarisations. The film is free-standing and has that mean ε, and the sunlight is AM1.5G. The sphere is far smaller than the wavelength, and a value for a range is a mean over photon energy.", "These are the figures of the magnetic order that is given, and can change much with that order. The plasma energy and colour can be far off if the moments are false. Correlation, which makes the electrons of a narrow f band heavier, is left out, so the real plasma energies are probably lower. r²SCAN misplaces the f levels of uranium, so the transitions from or to them are unreliable.", "The lowest plasmon is taken as the first energy at which ε₁ rises through zero with an ε₂ under 2, or under 5 if that zero is sharp. The strongest peak of energy loss can lie far higher. Over 8 eV ε₁ often grazes zero, so the plasmon can be many eV wide, and another zero could have counted. Its energy hasn't been tested against measurement.", "The remaining notes are on the crystal's structure and ground state.", "A partly filled 5f shell has several states in r²SCAN, and a calculation can end in one that is up to 0.1 eV per atom above the lowest, with another gap and another ranking of the magnetic orders. In our tests, r²SCAN's volumes for metals with moments on uranium ran from 4% too small to 7% too large.", "DFT can miss strong correlation in the 5f bands of uranium, so the real states at the Fermi level may be quite different.", "r²SCAN can give a metal moments that are too large, or that the real one lacks, and can choose the wrong order."], "caution": "The crystal's structure or ground state is in some doubt; see the notes after the results.", "values": {"unscreened_plasma_energy_of_free_electrons_eV": 2.49, "least_unscreened_plasma_energy_over_polarisations_eV": 2.3, "polarisation_of_plasmon_and_onset": "along c", "lowest_plasmon_eV": 15.86, "interband_onset_eV": null, "reflectance_percent": {"450 nm": 54, "550 nm": 55, "633 nm": 56, "650 nm": 56}, "permittivity_at_633_nm": {"ε1": 4.9, "ε2": 27}, "interband_ε2": {"0.5 eV": 92, "0.75 eV": 60, "1 eV": 48, "1.25 eV": 36, "1.5 eV": 29, "2 eV": 27, "3 eV": 20, "5 eV": 9.6}, "colour_CIELAB": {"L*": 79, "a*": 1, "b*": 1, "C*": 1}, "sunlight_absorbed_by_an_opaque_piece_percent": 41, "daylight_through_a_10_nm_film_percent": 18, "width_of_hyperbolic_range_eV": 0.0, "absorption_of_a_small_sphere_in_water_um2_per_um3": {"400 to 700 nm": 11, "700 to 1350 nm": 4.4}, "mean_interband_ε2_from_800_to_2500_nm": 49}, "structure": {"cell": {"a": 6.782, "c": 4.157}, "sites": [["U", "3f", 0.4269, 0, 0], ["Ru", "1a", 0, 0, 0], ["Ru", "2d", "1/3", "2/3", 0.5], ["Al", "3g", 0.7687, 0, 0.5]], "relaxed_in": "r²SCAN", "starting_structure": "a calculated one from the Materials Project"}, "ground_state": {"method": "r²SCAN", "program": "dft", "energy_above_hull_meV_per_atom": 47, "magnetic_order": "ferromagnetic"}, "notes_on_the_results": {"notes": ["The free electrons' plasma energy is 2.49 eV (2.3 across c and 2.8 along c). The plasmon is given for light polarised along c, where the crystal conducts best. That polarisation's ε₁ first rises through zero at 1.78 eV, but with an ε₂ of 24 that is too damped to count as a plasmon. The lowest zero that is sharp, or has little loss, is the plasmon at 15.86 eV.", "For light polarised along c, the ε₂ of the transitions between bands is already over 1 at 0.3 eV, the lowest energy that is looked at, so no onset is given. A clear window, in which it stays under 1 just above the plasmon, is looked for only where the plasmon lies under 5 eV.", "The absorption of a small sphere of it in water has no strong, clear peak between 0.5 and 5 eV, but rises to 56 μm² per μm³ by 5 eV. The sphere's plasmon needs ε₁ near −3.5 and a small ε₂.", "From 2.52 eV to 3.17 eV, ε₁ is negative for one polarisation and positive for another, and that is the widest of several such stretches. But to count as hyperbolic it has to be larger in size than ε₂ in both, and no such range is 0.05 eV wide. Within that stretch it comes nearest at 2.68 eV, where ε is 2.0 + 22i across c and −1.7 + 21i along c.", "The remaining notes are on the crystal's structure and ground state.", "The ground state's moments on uranium are the spins alone, without the orbital moments that spin–orbit coupling brings. The real moments on uranium, and their order, may be quite different, and in many such metals they vanish."]}, "run_times": {"this_property": ["r²SCAN single point with independent-particle optics (9 atoms, 768 k-points, 100 empty bands, spin-polarised): 57 min on 4 vCPUs (AMD EPYC)."]}}